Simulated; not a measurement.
{"formula": "Cs2CuScBr6", "space_group": "Fm-3m", "property": "spin–orbit splittings at the band edges", "method": {"name": "r²SCAN with spin–orbit coupling", "program": "dft", "known_error": "In our tests on 11 semiconductors with no atom heavier than tellurium, r²SCAN's split-off energies were typically 5% under the measured ones (in Carrier and Wei, arXiv:cond-mat/0403409), while its gaps are usually too narrow, and its spin splittings have had only one test against measurement (Sakano et al., arXiv:1205.3005)."}, "notes": ["The bands, and so the gap, were made self-consistent with spin–orbit coupling, with no atom moved.", "The crystal has an inversion, which with time reversal keeps every level twofold, so no band's spins are split.", "The remaining notes are on the crystal's structure and ground state.", "r²SCAN binds monovalent Cu in halides too weakly against divalent Cu and the metal, by 0.3 to 0.5 eV for each Cu atom in our tests against measurement. So it makes the real CuCl, CuBr and CuI unstable, and halides with less Cu too stable.", "r²SCAN+rVV10 puts Cu's and Ag's filled d levels too high, so such a compound's gap is typically 1 to 2 eV too narrow, and can close."], "structure": {"cell": {"a": 10.643}, "sites": [["Cs", "8c", 0.25, 0.25, 0.25], ["Cu", "4a", 0, 0, 0], ["Sc", "4b", 0.5, 0.5, 0.5], ["Br", "24e", 0.2504, 0, 0]], "relaxed_in": "r²SCAN+rVV10", "starting_structure": "a calculated one from the Open Quantum Materials Database"}, "values": {"r²SCAN_gap_without_the_coupling_eV": 2.04, "r²SCAN_gap_with_the_coupling_eV": 2.01, "valence_top_at": "L", "conduction_bottom_at": "Γ", "valence_spin_splitting_meV": 0, "valence_spin_splitting_coefficient_α_eV_Å": 0, "conduction_spin_splitting_meV": 0, "conduction_spin_splitting_coefficient_α_eV_Å": 0}, "ground_state": {"method": "r²SCAN+rVV10", "program": "dft", "energy_above_hull_meV_per_atom": 32, "magnetic_order": "none"}, "notes_on_the_results": {"notes": ["Without the coupling, neither edge is a threefold level that lies clear of the other bands, so no split-off energy is given."]}, "run_times": {"this_property": ["r²SCAN single point, 2 runs (10 atoms): 5 s (3×3×3 k-mesh) and 12 s (5×5×5 k-mesh) on 4 vCPUs (Intel Xeon).", "r²SCAN single point with band energies, 2 runs (10 atoms, 3×3×3 k-mesh): 7 s (bands at 9 k-points) and 11 s (bands at 22 k-points) on 4 vCPUs (Intel Xeon).", "r²SCAN+SOC single point with band energies (10 atoms, 3×3×3 k-mesh, with a search for the band edges over many further k-points): 7 s on 16 vCPUs (Intel Xeon).", "Together these used 4.2 vCPU-minutes."]}}